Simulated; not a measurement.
{"series": "Core levels after adsorption of NHx on bare Mo(110)", "what_changes": "the number of H", "about": "These values are gathered from the members' own records, and the series may have further members that aren't given here. A pair of members is compared in the methods that have both. The methods disagree on it if two put it in opposite orders, each by more than any stated margin, and it's otherwise too close to tell if one is within that margin. Signs are counted likewise. A percentage is null where the mean size is within the margin. Agreement between methods doesn't show that they're right.", "quantities": [{"quantity": "N 1s binding energy from the Fermi level, in eV", "methods_and_checks": ["Plane-wave PAW DFT in VASP 6.6.1, as the difference of total energies with and without a core hole, corrected on a surface for the hole's periodic images. Each functional takes the same structure, which r²SCAN+rVV10 in our DFT code relaxed, mostly from a learned potential's proposal. Each element's binding energies are tied to one measured line, so the functionals' agreement on their size shows little, and it's their changes between members that test them. The runs have a frozen core, and on our test molecules r²SCAN's 2p shifts of Al, Si, P and S were on average 6 to 7% larger than all-electron PySCF's, by up to 0.6 eV, and some metals' were off by as large a share or more. A small shift whose initial- and final-state parts nearly cancel can be off by a larger one. A member with unlike atoms of an element gives the sort that its note names. Unless the quantity names an element, that atom can be of another element from one member to the next, as the one that binds comes first. Outside metals each face has its own zero, its vacuum level, so a change of binding energy between faces includes that of their potentials, and spectra wouldn't show it as it stands. Members can differ in their site and coverage, and their own records have the known errors."], "members": [{"member": "N", "note": "1s of N, bonded to 3 Mo of the surface", "r²SCAN": 396.36, "RPBE": 396.45, "PBEsol": 396.66}, {"member": "NH", "note": "1s of N in NH, bonded to H, and to 3 Mo of the surface", "r²SCAN": 397.25, "RPBE": 397.33, "PBEsol": 397.48}, {"member": "NH2", "note": "1s of N in NH2, bonded to 2 H, and to 2 Mo of the surface", "r²SCAN": 397.99, "RPBE": 398.04, "PBEsol": 398.11}, {"member": "NH3", "note": "1s of N in NH3, bonded to 3 H, and to Mo of the surface", "r²SCAN": 400.13, "RPBE": 400.08, "PBEsol": 400.06}], "agreement": {"margin": 0.1, "all methods": {"on_each_member's_sign": {"agree": 4, "disagree": 0}, "on_each_pair's_order": {"agree": 6, "disagree": 0}}, "RPBE against r²SCAN": {"on_each_member's_sign": {"agree": 4, "disagree": 0}, "on_each_pair's_order": {"agree": 6, "disagree": 0}, "mean_difference": 0.0425, "mean_absolute_difference_as_percent_of_the_mean_size": 0.0, "mean_absolute_difference_in_changes_between_members_as_percent_of_their_mean_size": 3.7}, "PBEsol against r²SCAN": {"on_each_member's_sign": {"agree": 4, "disagree": 0}, "on_each_pair's_order": {"agree": 6, "disagree": 0}, "mean_difference": 0.145, "mean_absolute_difference_as_percent_of_the_mean_size": 0.0, "mean_absolute_difference_in_changes_between_members_as_percent_of_their_mean_size": 10.1}}}, {"quantity": "shift from the substrate's own line, of a surface atom that the species has changed, in eV", "methods_and_checks": ["Plane-wave PAW DFT in VASP 6.6.1, as the difference of total energies with and without a core hole, corrected on a surface for the hole's periodic images. Each functional takes the same structure, which r²SCAN+rVV10 in our DFT code relaxed, mostly from a learned potential's proposal. Each element's binding energies are tied to one measured line, so the functionals' agreement on their size shows little, and it's their changes between members that test them. The runs have a frozen core, and on our test molecules r²SCAN's 2p shifts of Al, Si, P and S were on average 6 to 7% larger than all-electron PySCF's, by up to 0.6 eV, and some metals' were off by as large a share or more. A small shift whose initial- and final-state parts nearly cancel can be off by a larger one. A member with unlike atoms of an element gives the sort that its note names. Unless the quantity names an element, that atom can be of another element from one member to the next, as the one that binds comes first. Outside metals each face has its own zero, its vacuum level, so a change of binding energy between faces includes that of their potentials, and spectra wouldn't show it as it stands. Members can differ in their site and coverage, and their own records have the known errors."], "members": [{"member": "N", "note": "3d5/2 of surface Mo bonded to 10 Mo, and to N of the species", "r²SCAN": 0.06, "RPBE": 0.02, "PBEsol": 0.02}, {"member": "NH", "note": "3d5/2 of surface Mo bonded to 10 Mo, and to N of the species", "r²SCAN": 0.02, "RPBE": -0.02, "PBEsol": -0.02}, {"member": "NH2", "note": "3d5/2 of surface Mo bonded to 10 Mo, and to N of the species", "r²SCAN": -0.07, "RPBE": -0.1, "PBEsol": -0.1}, {"member": "NH3", "note": "3d5/2 of surface Mo bonded to 10 Mo, and to N of the species", "r²SCAN": -0.04, "RPBE": -0.08, "PBEsol": -0.07}], "agreement": {"margin": 0.1, "all methods": {"on_each_member's_sign": {"agree": 0, "disagree": 0, "too_close_to_tell": 4}, "on_each_pair's_order": {"agree": 1, "disagree": 0, "too_close_to_tell": 5}}, "RPBE against r²SCAN": {"on_each_member's_sign": {"agree": 0, "disagree": 0, "too_close_to_tell": 4}, "on_each_pair's_order": {"agree": 1, "disagree": 0, "too_close_to_tell": 5}, "mean_difference": -0.0375, "mean_absolute_difference_as_percent_of_the_mean_size": null, "mean_absolute_difference_in_changes_between_members_as_percent_of_their_mean_size": null}, "PBEsol against r²SCAN": {"on_each_member's_sign": {"agree": 0, "disagree": 0, "too_close_to_tell": 4}, "on_each_pair's_order": {"agree": 1, "disagree": 0, "too_close_to_tell": 5}, "mean_difference": -0.035, "mean_absolute_difference_as_percent_of_the_mean_size": null, "mean_absolute_difference_in_changes_between_members_as_percent_of_their_mean_size": null}}}]}